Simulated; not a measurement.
{"film": "amorphous In–Ga–Zn oxide (In:Ga:Zn = 1:3:2)", "defect": "one added H", "method": "Plane-wave PAW DFT in VASP 6.6.1, with the potentials In_d, Ga_d_GW, Zn, O and H, at 450 eV, in a periodic amorphous cell of about 72 metal atoms, made self-consistent at the one k-point (¼, ¼, ¼). Each run begins with a rough one in PBEsol, which in a charged cell gives a BRMIX warning, as it starts from neutral atoms. Every run is a single point at a structure that r²SCAN relaxed in our DFT code, in a cell that a learned potential had quenched. A defect's structure is a minimum from a search about one site. It needn't be the lowest there, nor its charge the stable one. The cell has one defect for about 100 O, and a uniform background cancels any charge. Its O are matched to the perfect film's by the least movement, which also names any vacant site, and a distance from the defect is from the nearest of that site and its H. r²SCAN and LAK are meta-GGAs, and HSE06 is a screened hybrid. A quadrupole coupling, as NMR sees it, is C_Q = eQV_zz/h, where V_zz is the largest principal value in size of the electric field gradient at the nucleus, with the atoms at rest and no spin. η is that tensor's asymmetry, from 0 to 1, and near 1 the sign of C_Q means little. Q is 2.85783 for ²H, −25.58 for ¹⁷O, 772 for ¹¹⁵In, 107 for ⁷¹Ga and 122 for ⁶⁷Zn, in mb (Pyykkö, Mol. Phys. 116, 1328, 2018), the last good to 8%. The cores are frozen, so their polarisation is left out. The atoms described are any H, any hydroxyl's O, the nearest metal to any H on metal and, where electrons are trapped, the nearby metal or pair of metals whose spheres gain most s electrons in r²SCAN. Beside an H, those must also match the metals that hold the electrons in our DFT code. If that leaves no O or no metal, the most changed one is added, which is that within 4 Å whose 1s level the defect moves most, up or down. In, Ga and Zn count as bonded to O within 2.65, 2.35 and 2.5 Å, and to H within 2.45, 2.2 and 2.25, and H to O within 1.3.", "film's_making": "The film is modelled by 8 cubic, periodic and stoichiometric cells of 168 atoms, with no surface and no hydrogen of their own. A learned potential cooled each from a melt, at 10 K/ps from 1,900 to 700 K, at no pressure. r²SCAN relaxed the cells to zero pressure, though a cube keeps a shear stress of about 1 GPa, and aged them: it put a vacancy (neutral, and +2) or a proton at each O, or a hydride beside each metal atom, relaxed, undid that and relaxed again, and kept any form that was over 0.04 eV lower with no O–O or metal–metal bond. A wider search can still find lower ones. A sputtered or ALD film isn't made so, and its structure may differ.", "known_errors": "Against PySCF's r²SCAN with all electrons in 11 small molecules, the gradients at In, Ga and Zn were on average 10 to 12% too small with the usual potentials, and 2 to 4% with semicore ones, which free the next s and p shells. With either they were about 4% too small at O, and 3% too large at H. In four cells of amorphous InGaZnO₄, semicore potentials raised In's by 10%, Ga's by 9% and Zn's by 4%. No value here is corrected for that. In five defects' cells with the usual potentials, a cutoff of 600 eV or four k-points moved an element's in r²SCAN by under 1% on average. No larger cell was tried, and no second code has repeated a film.", "lab_check": "Against seven measured couplings of Zn, Ga and O in crystalline oxides and hydroxides, r²SCAN's median miss was 20%, which misses our bar of 15%, LAK's 20% and HSE06's 18%. r²SCAN's were 20 to 26% too small at three Ga, 43% at the one Zn, and up to 17% too large at three O. With semicore potentials, which we tried afterwards, its median miss was 18%. We found none at In or H, or in a film.", "series": "Quadrupole couplings: added H atoms in amorphous In–Ga–Zn oxide (In:Ga:Zn = 1:3:2)", "cell": {"name": "cell 5, site 98", "atoms_with_no_defect": "In12 Ga36 Zn24 O96", "side_Å": 12.89, "film's_density_g/cm³": 5.48}, "charge": "+1", "hydrogen_is": "a hydroxyl", "atoms_within_4_Å_of_the_defect_or_described_below,_by_their_numbers_in_this_cell,_xyz_in_Å": "H 168: 0.00 0.00 0.00; O 90: 0.40 0.59 0.67; O 98: -1.17 -1.37 -0.89; Zn 63: 1.47 -0.78 1.79; O 79: -0.82 0.97 -2.10; O 99: 1.88 -0.55 -1.50; Zn 60: -1.06 -2.12 0.94; In 10: -1.21 1.18 1.92; Ga 20: -2.38 0.09 -1.10; In 5: 0.16 -0.93 -2.55; Ga 24: 2.61 0.84 -0.63; Zn 50: -0.04 2.54 -1.22; O 153: 0.80 -2.46 1.17; O 75: -2.57 1.21 0.35; O 103: -1.60 -0.92 2.50; O 161: 3.00 0.23 1.11; O 102: 1.92 2.39 -1.25; O 150: -0.86 3.54 0.18; O 92: 0.10 2.11 3.32; O 111: 1.23 -0.96 3.65", "nuclei": [{"nucleus": "²H of atom 168", "is": "a hydroxyl's H", "neighbours_(and_how_many_O_each_metal_has)": "nearest O at 0.974 and 2.01 Å; its O has Zn at 2.07 Å (4 O), In at 2.12 Å (5 O)", "C_Q_MHz": {"r²SCAN": 0.266, "LAK": 0.265, "HSE06": 0.268}, "η": {"r²SCAN": 0.03, "LAK": 0.03, "HSE06": 0.03}}, {"nucleus": "¹⁷O of atom 90", "is": "a hydroxyl's O", "neighbours_(and_how_many_O_each_metal_has)": "Zn at 2.07 Å (4 O), In at 2.12 Å (5 O); H at 0.974 Å", "from_the_defect_Å": 0.97, "in_the_perfect_film": "Ga at 1.84 Å (4 O), Zn at 2.01 Å (4 O), In at 2.05 Å (5 O)", "moved_from_there_Å": 0.12, "in_the_perfect_film_in_r²SCAN": {"C_Q_MHz": 4.63, "η": 0.9}, "C_Q_MHz": {"r²SCAN": -5.55, "LAK": -5.94, "HSE06": -5.54}, "η": {"r²SCAN": 0.32, "LAK": 0.26, "HSE06": 0.35}}, {"nucleus": "⁷¹Ga of atom 24", "is": "the most changed metal within 4 Å", "neighbours": "O at 1.79, 1.81, 1.88 and 1.98 Å; nearest metal Ga at 2.90 Å", "from_the_defect_Å": 2.81, "in_the_perfect_film": "O at 1.80, 1.82, 1.84 and 1.88 Å; nearest metal Zn at 2.75 Å", "moved_from_there_Å": 0.78, "in_the_perfect_film_in_r²SCAN": {"C_Q_MHz": 17.3, "η": 0.35}, "C_Q_MHz": {"r²SCAN": 28.0, "LAK": 28.2, "HSE06": 28.8}, "η": {"r²SCAN": 0.26, "LAK": 0.26, "HSE06": 0.28}}], "other_atoms_within_4_Å": {"columns": "the atom (and its neighbours), its distance from the defect in Å, C_Q in MHz in the perfect film in r²SCAN, the same here in r²SCAN, LAK and HSE06, and η here in r²SCAN", "rows": ["O 98 (InGaZn2) 2.01 3.01 2.60 2.51 2.71 0.32", "Zn 63 (4 O) 2.45 26.3 27.9 28.4 28.7 0.19", "O 79 (InGa2Zn) 2.45 -1.51 -1.18 -1.07 -1.29 0.35", "O 99 (In2Ga) 2.46 5.38 5.05 4.59 5.30 0.90", "Zn 60 (4 O) 2.55 -12.8 -10.2 -10.3 -10.7 0.70", "In 10 (5 O) 2.56 253 226 223 238 0.63", "Ga 20 (5 O) 2.63 9.0 -8.6 -8.6 -9.0 0.53", "In 5 (6 O, was 5 O) 2.71 -324 -305 -304 -319 0.86", "Zn 50 (4 O) 2.82 20.6 23.0 23.5 23.4 0.77", "O 153 (GaZn2) 2.84 3.77 4.01 3.76 4.17 0.55", "O 75 (InGaZn) 2.86 5.22 5.32 5.00 5.54 0.21", "O 103 (In2Zn2) 3.11 1.96 1.80 1.66 1.92 0.78", "O 161 (Ga3Zn) 3.21 -2.07 2.02 1.95 2.06 0.89", "O 102 (Ga2Zn) 3.31 5.99 5.82 5.40 6.05 0.32", "O 150 (GaZn2) 3.65 3.81 3.74 3.51 3.87 0.72", "O 92 (InGa2) 3.93 6.26 6.45 6.09 6.66 0.54", "O 111 (InZn2) 3.97 4.48 4.68 4.23 4.90 0.25"]}, "run_times": ["r²SCAN ground state, with core levels and field gradients, in VASP, 2 runs (168 to 169 atoms): 504 to 535 s each on 16 vCPUs (AMD EPYC, Intel Xeon).", "LAK ground state, with core levels and field gradients, in VASP (169 atoms): 1,134 s on 16 vCPUs (AMD EPYC).", "HSE06 ground state, with core levels and field gradients, in VASP (169 atoms): 3,080 s on 16 vCPUs (AMD EPYC)."]}